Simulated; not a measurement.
{"formula": "Zr3TiS8", "space_group": "R-3m", "property": "one free layer's structure and bands, and the energy to peel it off the crystal", "method": {"name": "r²SCAN+rVV10, with HSE06 for the gap that is marked so", "program": "dft", "known_error": "In our tests its exfoliation energies lay within the wide scatter of measurements for three crystals and 35% under the one measurement for a fourth, the gaps of 11 monolayers were on average a fifth narrower than tunnelling spectra give on a substrate (which itself narrows them), and the ionisation energies of three dichalcogenides were within 0.15 eV of the usual values on a substrate, so that with the narrow gaps their affinities came out 0.4 to 0.6 eV too large, while wide-gap BN's ionisation energy was 1.5 eV too small. Those tests were all without HSE06."}, "notes": ["The layer's values leave out spin–orbit coupling.", "The shortest contact between the crystal's layers is S–S.", "The layer was relaxed with about 14 Å of vacuum between its images, keeping its symmetry, and wasn't tested for distortions or unstable vibrations. Its cell is converged to about 0.3% by its stress, with any steps made between relaxations in fixed cells.", "The space group and the ground state are the bulk crystal's, as are the sizes of the errors in the later notes, though their warnings about the method hold for the layer too."], "caution": "Some of these results are doubtful; see the notes after them.", "structure": {"free_layer": {"layer_group_in_its_standard_setting": "p-3m1", "cell": {"a": 7.235, "b": 7.235, "gamma": 120.0}, "columns": ["element", "x", "y", "height_Å"], "atoms": [["Zr", 0.0, 0.5, 0.0], ["Zr", 0.5, 0.0, 0.0], ["Zr", 0.5, 0.5, 0.0], ["Ti", 0.0, 0.0, 0.0], ["S", 0.3333, 0.6667, -1.464], ["S", 0.3201, 0.1601, -1.419], ["S", 0.8399, 0.1601, -1.419], ["S", 0.8399, 0.6798, -1.419], ["S", 0.1601, 0.3201, 1.419], ["S", 0.1601, 0.8399, 1.419], ["S", 0.6798, 0.8399, 1.419], ["S", 0.6667, 0.3333, 1.464]], "relaxed_in": "r²SCAN+rVV10"}, "bulk_crystal": {"cell": {"a": 7.235, "c": 17.923}, "sites": [["Zr", "9d", 0.5, 0, 0.5], ["Ti", "3b", 0, 0, 0.5], ["S", "6c", 0, 0, 0.2482], ["S", "18h", 0.16, 0.84, 0.5792]], "relaxed_in": "r²SCAN+rVV10", "starting_structure": "a calculated one from the Alexandria database"}}, "values": {"exfoliation_energy_meV_per_Å2": 16.4, "exfoliation_energy_meV_per_atom": 62, "exfoliation_energy_from_a_better_stacking_meV_per_Å2": 18.7, "layer_band_gap_eV": 1.01, "layer_gap_is_direct": true, "layer_valence_top_at": "Γ", "layer_conduction_bottom_at": "Γ", "layer_band_gap_hse06_eV": 1.55, "layer_ionisation_energy_eV": 6.64, "layer_electron_affinity_eV": 5.63, "layer_magnetic_order": "none", "layer_thickness_between_outermost_nuclei_Å": 2.93, "layer_strain_when_freed_percent": 0.0, "layer_spacing_in_the_crystal_Å": 5.97, "shortest_contact_between_layers_Å": 3.69}, "ground_state": {"method": "r²SCAN+rVV10", "program": "dft", "energy_above_hull_meV_per_atom": 26, "magnetic_order": "none"}, "notes_on_the_results": {"notes": ["By an estimate from runs of rigid layers, the crystal would gain 2.3 meV/Å² by sliding its layers to another stacking.", "Where the edges lie is less sure than the gap, since other valleys may come close.", "In HSE06, by the DFT code, at the same positions and without spin–orbit coupling, the layer's gap is 1.55 eV, direct or nearly so. The crystal's gap in HSE06 is 1.30 eV.", "The remaining notes are on the crystal's structure and ground state.", "The crystal's relaxation began in space group C2/m with 12 atoms in the primitive cell, and ended within 0.03 Å of the higher symmetry of space group R-3m.", "At its size, the gap in r²SCAN+rVV10 is typically 20 to 40% too narrow, by our tests, and can be under half the real one."]}, "run_times": {"this_property": ["r²SCAN+rVV10 single point, 8 runs (12 atoms, 175 k-points): 7 to 16 s each on 16 vCPUs (AMD EPYC), summing to 87 s.", "r²SCAN+rVV10 single point, 2 runs (12 atoms, cell with vacuum): 11 s (25 k-points) and 12 s (16 k-points) on 4 vCPUs (AMD EPYC).", "r²SCAN+rVV10 relaxation in a fixed cell (12 atoms, 25 k-points, cell with vacuum, 4 steps): 8 s on 16 vCPUs (AMD EPYC).", "r²SCAN+rVV10 single point with band energies (12 atoms, 16 k-points, bands at 14 k-points, cell with vacuum): 10 s on 16 vCPUs (AMD EPYC).", "r²SCAN+rVV10 single point with band energies (12 atoms, 16 k-points, bands at 3 k-points, cell with vacuum): 13 s on 4 vCPUs (AMD EPYC).", "HSE06 single point with band energies (12 atoms, 36 k-points, bands at 2 k-points, cell with vacuum): 30 s on 32 vCPUs (AMD EPYC).", "HSE06 single point with band energies (12 atoms, 60 k-points, bands at 2 k-points): 27 s on 16 vCPUs (AMD EPYC).", "Together these used 54 vCPU-minutes."]}}